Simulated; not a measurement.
{"formula": "HgP2", "space_group": "Pna2_1", "property": "infrared spectrum", "method": {"name": "r²SCAN, from the harmonic vibrations at Γ and the Born charges", "program": "dft", "known_error": "In our tests of r²SCAN on 200 measured infrared and Raman lines of 41 crystals, half of the frequencies were within 1.6% and nine in ten within 7%, soft ones worst, but no intensity was compared with a measurement."}, "notes": ["By symmetry, the optical modes are 9A2, seen in Raman spectra alone; and 8A1 + 8B1 + 8B2, seen in both Raman and infrared spectra.", "The lines are at their harmonic, transverse frequencies. Stability away from Γ wasn't calculated. Only some are described one by one, mostly the strongest. Intensities are areas, averaged over directions and for a mole of the formula as it's written. A relative one has the largest as 100, and is null where symmetry forbids the line. Brackets give the direction of the field that is absorbed. Only the main shares of the kinetic energy are given. A line with no motion named may still stretch bonds.", "The values leave out spin–orbit coupling.", "The remaining notes are on the crystal's structure and ground state.", "The gap in r²SCAN is typically 20 to 30% too narrow, by our tests."], "structure": {"cell": {"a": 9.865, "b": 5.447, "c": 5.154}, "sites": [["Hg", "4a", 0.1585, 0.1096, 0], ["P", "4a", 0.0082, 0.7292, 0.1547], ["P", "4a", 0.1194, 0.4372, 0.3493]], "relaxed_in": "r²SCAN", "starting_structure": "a calculated one from the Open Quantum Materials Database"}, "values": {"infrared_active_lines": 24, "strongest_line_cm-1": 148, "its_intensity_km_per_mol": 82.2, "total_intensity_km_per_mol": 339, "highest_polar_longitudinal_frequency_cm-1": 464, "lines": [{"frequency_cm-1": 41, "symmetry": "A2", "relative_intensity": null, "raman_active": true, "kinetic_energy": "Hg 94%"}, {"frequency_cm-1": 104, "symmetry": "A1 (∥ c)", "relative_intensity": 37, "raman_active": true, "kinetic_energy": "P 80%, Hg 20%"}, {"frequency_cm-1": 148, "symmetry": "B2 (∥ b)", "relative_intensity": 100, "raman_active": true, "kinetic_energy": "P 75%, Hg 25%"}, {"frequency_cm-1": 155, "symmetry": "B1 (∥ a)", "relative_intensity": 32, "raman_active": true, "kinetic_energy": "P 91%"}, {"frequency_cm-1": 175, "symmetry": "B1 (∥ a)", "relative_intensity": 76, "raman_active": true, "kinetic_energy": "P 69%, Hg 31%"}, {"frequency_cm-1": 235, "symmetry": "A1 (∥ c)", "relative_intensity": 51, "raman_active": true, "kinetic_energy": "P 96%"}, {"frequency_cm-1": 292, "symmetry": "B1 (∥ a)", "relative_intensity": 16, "raman_active": true, "kinetic_energy": "P 97%"}, {"frequency_cm-1": 328, "symmetry": "B2 (∥ b)", "relative_intensity": 23, "raman_active": true, "kinetic_energy": "P 95%"}, {"frequency_cm-1": 454, "symmetry": "B1 (∥ a)", "relative_intensity": 9, "raman_active": true, "kinetic_energy": "P 100%", "motion": "stretches P–P"}, {"frequency_cm-1": 462, "symmetry": "B2 (∥ b)", "relative_intensity": 29, "raman_active": true, "kinetic_energy": "P 100%", "motion": "stretches P–P"}], "all_absorbing_lines_cm-1": [42, 43, 45, 51, 51, 62, 104, 148, 155, 175, 199, 235, 284, 288, 292, 322, 323, 328, 404, 437, 440, 441, 454, 462], "their_relative_intensities": [5, 0, 5, 0, 0, 0, 37, 100, 32, 76, 5, 51, 7, 0, 16, 2, 6, 23, 3, 0, 3, 0, 9, 29]}, "ground_state": {"method": "r²SCAN", "program": "dft", "energy_above_hull_meV_per_atom": 0, "magnetic_order": "none"}, "notes_on_the_results": {"notes": ["The Born charges, as means over directions and each element's atoms, are 2.02 for Hg and −1.01 for P."]}, "run_times": {"this_property": ["r²SCAN DFPT Γ-point phonons, permittivity and Born charges with their ground state (12 atoms, 72 k-points, 192-point k-mesh for the field's response in a reduced basis): 5.4 min on 16 vCPUs (Intel Xeon)."]}}